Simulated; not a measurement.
{"formula": "ZrCo2RuB", "space_group": "P4/mmm", "property": "magnetic ground state among collinear orders", "method": {"name": "r²SCAN", "program": "dft", "known_error": "On metals of V to Ni other than oxides and halides in our tests, it told rightly whether a magnet has a net moment or is an antiferromagnet in 82 of 96, made strong magnets' net moments 14% too large on average, and gave moments to 13 of 22 that have no magnetic order. Its competing phases and elements may have used any of our builds. Put on one zero, their energies agreed within 0.13 meV per atom in nine of ten, but about one magnetic run in fifty ended in another state."}, "notes": ["The moments are spins alone, and a site's is that within a sphere whose radius is about 0.4 of its atom's shortest bond.", "r²SCAN puts the magnetic metals Cr, Fe and Co too low in energy beside many of their compounds, so one that has been made can seem unstable, most of all where that element is among its competing phases.", "Plain r²SCAN's moments in the antiferromagnetic metals that we tested were about right where the measured ones are large, but 1 to 2 μB too high where those are about 2 μB or less. Plain r²SCAN also gives moments, small or large, to many metals that have no magnetic order."], "caution": "Some of these results are doubtful; see the notes after them.", "structure": {"cell": {"a": 3.9, "c": 4.066}, "sites": [["Zr", "1a", 0, 0, 0], ["Co", "2e", 0, 0.5, 0.5], ["Ru", "1c", 0.5, 0.5, 0], ["B", "1d", 0.5, 0.5, 0.5]], "relaxed_in": "r²SCAN", "starting_structure": "a calculated one from the Alexandria database"}, "values": {"magnetic_order": "antiferromagnetic", "kind_of_order_is_decided_in_this_method": true, "net_moment_μB_per_formula_unit": 0.0, "site_moments_μB": {"Co": [0.94, -0.94]}, "list_of_orders": [{"order": "the ground state's order (spins opposed in none of the Co–Co pairs at 2.75 Å and all at 4.07 Å)", "energy_meV_per_magnetic_atom": -3.3}, {"order": "spins opposed in none of the Co–Co pairs at 2.75 Å and half at 4.07 Å", "energy_meV_per_magnetic_atom": -2.3}, {"order": "parallel spins", "energy_meV_per_magnetic_atom": 0}, {"order": "spins opposed in 1/4 of the Co–Co pairs at 2.75 Å and none at 4.07 Å", "energy_meV_per_magnetic_atom": 22}, {"order": "spins opposed in all of the Co–Co pairs at 2.75 Å and all at 4.07 Å (0.7 μB on Co)", "energy_meV_per_magnetic_atom": 81}]}, "ground_state": {"method": "r²SCAN", "program": "dft", "energy_above_hull_meV_per_atom": 116}, "notes_on_the_results": {"notes": ["By their coarse meshes of k-points, the list's energies can be several meV off.", "Spins are parallel out to 3.90 Å, and opposed in all of the Co–Co pairs at 4.07 Å and in all at 4.91 Å. The spins form alternating (001) layers, 4.1 Å apart.", "This is the lowest state found from 11 collinear starts. The list's distances and energies, per Co, are from rougher runs with fewer k-points, on the structure relaxed from parallel spins. With the two compared states relaxed and with the full k-points, this state lies 4.4 meV per Co below parallel spins. The list leaves out further states, from +34 up."]}}